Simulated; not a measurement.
{"formula": "BaSnS2", "space_group": "P2_1/c", "property": "electric field gradients and quadrupole couplings", "method": {"name": "r²SCAN+rVV10", "program": "dft", "known_error": "In our tests on 74 crystals, 83 quadrupole couplings of various elements lay typically 10% from the measured ones, and within 25% four times in five, though small ones can be far off."}, "notes": ["The gradients are for atoms at rest. Vzz is the tensor's principal value of largest size. A coupling is the size of eQVzz/h, for the isotope's tabulated quadrupole moment Q (Stone, IAEA, INDC(NDS)-0833, 2021). A site's number counts its element's sites in the structure's order.", "Spin–orbit coupling is left out, which can move the gradients at and beside Sn. In our tests it moved some heavy elements' by next to nothing, and Bi's in Bi₂Se₃ by over half.", "The remaining notes are on the crystal's structure and ground state.", "The gap in r²SCAN+rVV10 is typically 20 to 30% too narrow, by our tests."], "caution": "Some of these results are doubtful; see the notes after them.", "values": {"sites": {"Ba": {"Vzz_1e21_V_per_m2": 8.55, "asymmetry": 0.3, "isotope": "137Ba", "quadrupole_coupling_size_MHz": 48.8, "highest_NQR_line_MHz": 24.7}, "Sn": {"Vzz_1e21_V_per_m2": -18.6, "asymmetry": 0.32}, "S1": {"Vzz_1e21_V_per_m2": 8.78, "asymmetry": 0.06, "Vzz_axis": "along a (towards a neighbouring Sn)", "isotope": "33S", "quadrupole_coupling_size_MHz": 14.7, "highest_NQR_line_MHz": 7.37}, "S2": {"Vzz_1e21_V_per_m2": -8.65, "asymmetry": 0.82, "Vzz_axis": "at 87° to its shortest bond (to Sn)", "isotope": "33S", "quadrupole_coupling_size_MHz": 14.5, "highest_NQR_line_MHz": 8.03}}}, "structure": {"cell": {"a": 6.102, "b": 12.155, "c": 6.262, "beta": 97.26}, "sites": [["Ba", "4e", 0.063, 0.1188, 0.2594], ["Sn", "4e", 0.4527, 0.6317, 0.6979], ["S", "4e", 0.1311, 0.125, 0.7669], ["S", "4e", 0.4221, 0.6605, 0.1061]], "relaxed_in": "r²SCAN+rVV10", "starting_structure": "a measured one from the Crystallography Open Database"}, "ground_state": {"method": "r²SCAN+rVV10", "program": "dft", "energy_above_hull_meV_per_atom": 0, "magnetic_order": "none"}, "notes_on_the_results": {"notes": ["By Löwdin's projections, S1's p orbital along the axis of Vzz holds 1.43 electrons, and the two across it 1.67 each on average; S2's p orbital along the axis of Vzz holds 1.72 electrons, and the two across it 1.49 each on average. These counts move charge from anions to cations, so they compare only between sites with like neighbours, and to about 0.03 electron. In our tests such counts followed large changes of a gradient, but not always those of about 10%.", "Where the asymmetry is near 1, Vzz's sign and axis say little."]}, "run_times": {"this_property": ["r²SCAN+rVV10 single point with electric field gradients (16 atoms, 84 k-points): 10 s on 16 vCPUs (AMD EPYC).", "r²SCAN+rVV10 single point (16 atoms, 84 k-points): 15 s on 16 vCPUs (AMD EPYC).", "Together these used 6.7 vCPU-minutes."]}}